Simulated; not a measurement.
{"formula": "UPd2P2", "space_group": "P-3m1", "property": "band gap", "method": {"name": "HSE06, without phonons or spin–orbit coupling", "program": "dft", "known_error": "In our tests HSE06 closed several narrow gaps, of up to 0.3 eV, and an optical one of 0.75 eV. A zero can also be false where the real crystal has a lower symmetry."}, "notes": ["The remaining notes are on the crystal's structure and ground state.", "A partly filled 5f shell has several states in r²SCAN, and a calculation can end in one that is up to 0.1 eV per atom above the lowest, with another gap and another ranking of the magnetic orders. In our tests, r²SCAN's volumes for metals with moments on uranium ran from 4% too small to 7% too large.", "DFT can miss strong correlation in the 5f bands of uranium, so the real states at the Fermi level may be quite different.", "r²SCAN can give a metal moments that are too large, or that the real one lacks, and can choose the wrong order."], "caution": "Some of these results are doubtful; see the notes after them.", "structure": {"cell": {"a": 3.934, "c": 6.651}, "sites": [["U", "1a", 0, 0, 0], ["Pd", "2d", "1/3", "2/3", 0.3727], ["P", "2d", "1/3", "2/3", 0.7479]], "relaxed_in": "r²SCAN", "starting_structure": "a guess, made by putting other elements into another crystal's structure, and relaxing or resizing it with learned potentials"}, "values": {"band_gap_eV": 0.0}, "ground_state": {"method": "r²SCAN", "program": "dft", "energy_above_hull_meV_per_atom": 0, "band_gap_eV": 0.0, "band_gap_with_spin_orbit_eV": 0.0, "magnetic_order": "ferromagnetic"}, "notes_on_the_results": {"notes": ["Neither spin has a gap at the Fermi level in HSE06.", "HSE06's state is the lower of two that were found with the d or f orbitals filled differently, by 5 meV per atom.", "The remaining notes are on the crystal's structure and ground state.", "The ground state's moments on uranium are the spins alone, without the orbital moments that spin–orbit coupling brings. The real moments on uranium, and their order, may be quite different, and in many such metals they vanish."]}, "run_times": {"this_property": ["HSE06 single point with band energies, 4 runs (5 atoms, 196 k-points, bands at 6 k-points, spin-polarised): 2.4 to 4.1 min each on 16 vCPUs, summing to 13 min.", "PBEsol+U single point, 3 runs (5 atoms, 36 k-points, spin-polarised): 3 s each on 4 vCPUs (AMD EPYC), summing to 9 s.", "PBEsol+U search for the lowest filling of the orbitals (5 atoms, 36 k-points, spin-polarised, light settings): 8 s on 4 vCPUs (AMD EPYC).", "Together these used 3.5 vCPU-hours."]}}